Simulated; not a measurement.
{"material": "amorphous SiO₂/largely crystalline HfO₂ with an oxide layer of Cs", "family": "dipole layers between amorphous silica and largely crystalline hafnia", "design": {"dopant": "Cs", "codopant": null, "share": 50}, "added_cations_1e14_per_cm2": {"Cs": 7.26}, "method": "Learned potentials made this structure. NEP89 quenched the two films, and PET-MAD relaxed them, and then, with every mass set to 25 u, melted the middle of the stack at 5000 K, held it at 3200 K for 4.5 ps, cooled it to 1400 K in 9 ps and then to 100 K, and relaxed it. r²SCAN at 500 eV (PAW, Γ point, dipole correction) then relaxed it for up to 12 steps, towards 0.12 eV/Å. Atoms tagged 0 stayed where the potentials put them, and those tagged 2 moved as one body. The undoped stacks' and crystalline oxides' values were calculated beforehand in the DFT code, with the same PAW files. A threshold shift is the vacuum step of a blank, which is the same stack with a layer of HfO₂, less this stack's.", "check_against_measurements": "This method missed its check: for six elements, differences between mean shifts were 0.32 V off, where 0.25 was allowed and predicting no change gives 0.44. That supports a large change's direction, and not its size. The other quantities are unchecked. No measured shift was compared for Cs.", "limits": "There is no silicon channel, gate metal or fixed charge, and the layer was put at the interface by hand. The potentials have no explicit long-range electrostatics. PET-MAD's energies favour large dipoles more than r²SCAN's do, so it probably exaggerates differences between layers. The slab's free faces can set its gap. The melt's height is fixed by an assumed volume for each oxide, which the added thickness mostly repeats.", "note": "This is one small glass. Its step scatters from glass to glass by 0.6 to 1.2 V, depending on the layer, so only the mean of many is a prediction. A state's shares are as the DFT code divides it among the atoms, and another division would give other shares.", "zero_of_the_shifts": "The blank only adds HfO₂ to HfO₂, which should shift nothing, yet its vacuum step lies 0.26 ± 0.05 V from that of the stack with no layer, for an unknown cause. So the zero of these shifts is unsure by about that much, and those from the blank were mostly more negative than the measured ones.", "threshold_shift_of_all_cells_V": {"mean": -2.41, "standard_error": 0.131, "cells": 118, "mean_from_the_stack_with_no_layer": -2.133}, "r2SCAN": {"vacuum_step_hafnia_less_silica_eV": 2.659, "slab_gap_eV": 1.589, "highest_filled_state_shares": {"O": 0.95, "Si": 0.0, "Hf": 0.04, "Cs": 0.0}, "lowest_empty_state_shares": {"O": 0.7, "Si": 0.27, "Hf": 0.0, "Cs": 0.03}, "threshold_shift_V": -4.028, "largest_force_left_eV_per_angstrom": 0.746, "dopants": {"Cs": {"effective_coordination_number": 4.66, "oxygen_bond_angstrom": 3.007, "share_of_its_oxygens_on_Si": 0.68, "share_of_its_oxygens_on_Hf": 0.32}}, "Si_O_Si_bridges": 48, "oxygens_on_one_Si": 2, "O_O_bonds": 0}, "structure_from_the_learned_potentials": {"cell_angstrom": [10.5, 10.5, 31.0], "elements": "O O Si O O O O Si Si O O Si O O O Si O O Si Si Si O O Si O O O Si O O Si Si O O O O O Si Si O O O Si Si O O Si O O Si O O O O O O O O O Si O Si Si O O O O Si Si O O Si Hf O O O Hf Hf O O O Hf O Hf O Hf Hf O O Hf Hf O O O O Hf O O O O Hf Hf O Hf Hf O O O O O O O O O Hf Hf Hf Hf O O O O O Hf O O Hf O O O O Hf O O O Hf Hf O O O Hf O O O Cs O Cs Cs O Cs Cs Cs O Cs Cs O", "tags": "100010111010110001101101111100110011101101010001000101011110010100001000112212121111212222222122211212122112112211121222122111111112122211221221111111111111", "positions_angstrom": [[9.029, 1.119, 11.422], [0.514, 7.755, 8.261], [7.578, 5.099, 6.3], [5.448, 2.96, 7.654], [7.599, 2.581, 13.124], [6.96, 9.418, 6.083], [9.825, 9.245, 14.635], [7.538, 4.231, 12.604], [3.473, 0.042, 9.687], [1.35, 4.02, 5.716], [1.353, 9.817, 13.123], [0.034, 3.964, 6.7], [2.629, 0.127, 11.084], [2.19, 8.019, 11.353], [3.249, 5.728, 5.946], [6.077, 6.374, 8.554], [7.47, 6.648, 5.726], [9.947, 6.176, 10.093], [9.268, 10.449, 10.299], [3.808, 7.034, 6.71], [5.075, 5.052, 10.946], [9.099, 4.848, 12.28], [5.039, 7.69, 5.881], [7.643, 2.015, 11.584], [1.13, 5.607, 11.96], [7.864, 9.585, 10.241], [6.423, 1.042, 11.081], [7.569, 6.345, 14.929], [6.71, 7.757, 7.987], [0.316, 5.029, 7.891], [6.443, 10.384, 9.932], [1.516, 9.49, 11.577], [4.504, 6.445, 8.084], [2.979, 3.756, 7.787], [7.655, 3.45, 10.902], [0.137, 9.685, 10.697], [5.934, 4.654, 12.229], [4.164, 3.02, 8.611], [9.55, 7.632, 14.165], [1.927, 9.676, 15.687], [4.05, 3.232, 5.463], [2.027, 6.054, 9.579], [5.555, 2.891, 6.048], [1.012, 9.041, 14.596], [9.461, 0.794, 8.894], [3.743, 1.508, 9.019], [9.966, 0.881, 7.364], [4.91, 9.773, 10.002], [0.534, 10.145, 7.052], [2.902, 4.169, 6.196], [2.411, 9.718, 8.791], [6.005, 6.129, 10.134], [6.595, 4.036, 5.536], [3.772, 5.879, 11.535], [0.008, 2.388, 7.088], [0.846, 7.446, 14.4], [9.746, 7.415, 12.481], [6.433, 6.431, 16.013], [9.211, 6.419, 15.305], [0.559, 6.25, 8.902], [9.084, 4.483, 6.134], [2.298, 6.405, 11.151], [1.488, 8.949, 7.706], [4.488, 3.863, 9.978], [8.576, 0.774, 6.554], [6.12, 1.372, 5.873], [6.996, 5.216, 7.835], [7.029, 0.372, 6.809], [10.026, 6.039, 11.738], [2.605, 8.134, 6.82], [6.599, 0.377, 8.433], [6.583, 7.89, 6.362], [1.586, 2.104, 19.821], [2.909, 9.029, 21.883], [6.481, 5.553, 25.529], [1.562, 0.305, 23.723], [4.302, 3.746, 21.319], [2.673, 9.052, 24.005], [0.39, 0.102, 19.812], [9.338, 3.803, 23.524], [5.639, 0.106, 19.712], [1.607, 5.576, 20.355], [0.18, 2.063, 21.39], [9.538, 3.777, 21.379], [4.038, 2.055, 25.493], [1.585, 9.044, 20.353], [0.086, 0.301, 25.11], [4.092, 0.305, 23.529], [9.287, 2.054, 25.484], [2.676, 2.054, 24.014], [7.923, 5.552, 24.001], [9.286, 5.557, 25.48], [6.482, 9.048, 25.529], [2.974, 2.06, 21.833], [1.23, 2.053, 25.537], [5.337, 0.299, 25.114], [4.089, 3.802, 23.53], [0.166, 9.026, 21.765], [2.882, 0.243, 19.882], [6.808, 3.8, 23.722], [4.298, 7.302, 21.391], [5.336, 7.299, 25.107], [7.103, 2.036, 17.914], [5.336, 3.8, 25.115], [7.924, 2.051, 24.007], [5.418, 5.556, 21.692], [2.913, 5.58, 21.888], [1.559, 3.802, 23.724], [2.92, 7.306, 19.881], [5.418, 9.04, 21.721], [9.336, 7.301, 23.518], [6.809, 0.301, 23.72], [5.677, 3.976, 19.697], [2.899, 3.887, 19.866], [6.943, 2.069, 19.807], [0.084, 3.802, 25.112], [6.842, 9.042, 20.313], [2.673, 5.554, 24.007], [1.228, 5.555, 25.531], [9.34, 0.306, 23.522], [7.422, 4.903, 14.13], [4.087, 7.3, 23.523], [6.481, 2.049, 25.533], [4.295, 0.356, 21.334], [8.205, 2.067, 21.818], [0.406, 4.015, 19.806], [9.543, 0.341, 21.383], [8.144, 0.215, 19.933], [8.142, 5.575, 21.876], [5.444, 2.049, 21.346], [1.316, 2.064, 17.948], [0.084, 7.302, 25.104], [8.148, 9.022, 21.886], [1.555, 7.303, 23.712], [4.039, 9.05, 25.479], [7.923, 9.051, 23.999], [6.853, 5.571, 20.29], [0.168, 5.58, 21.757], [6.807, 7.302, 23.712], [1.23, 9.049, 25.529], [9.527, 7.304, 21.391], [9.288, 9.053, 25.475], [4.037, 5.555, 25.485], [8.176, 3.907, 19.886], [10.41, 1.831, 14.298], [0.458, 7.305, 19.846], [5.646, 3.69, 16.343], [3.795, 0.659, 17.235], [8.145, 7.309, 19.894], [3.947, 7.22, 17.17], [9.596, 4.182, 17.347], [5.15, 8.426, 13.119], [7.778, 7.677, 13.963], [9.423, 10.48, 17.405], [0.831, 2.95, 10.336], [5.674, 7.308, 19.801]]}, "structure_after_r2SCAN": {"cell_angstrom": [10.5, 10.5, 31.0], "elements": "O O Si O O O O Si Si O O Si O O O Si O O Si Si Si O O Si O O O Si O O Si Si O O O O O Si Si O O O Si Si O O Si O O Si O O O O O O O O O Si O Si Si O O O O Si Si O O Si Hf O O O Hf Hf O O O Hf O Hf O Hf Hf O O Hf Hf O O O O Hf O O O O Hf Hf O Hf Hf O O O O O O O O O Hf Hf Hf Hf O O O O O Hf O O Hf O O O O Hf O O O Hf Hf O O O Hf O O O Cs O Cs Cs O Cs Cs Cs O Cs Cs O", "tags": "100010111010110001101101111100110011101101010001000101011110010100001000112212121111212222222122211212122112112211121222122111111112122211221221111111111111", "positions_angstrom": [[9.011, 1.106, 11.41], [0.514, 7.755, 8.261], [7.578, 5.099, 6.3], [5.448, 2.96, 7.654], [7.585, 2.616, 13.12], [6.96, 9.418, 6.083], [9.432, 9.491, 14.382], [7.499, 4.25, 12.607], [3.467, 0.046, 9.701], [1.35, 4.02, 5.716], [1.221, 9.936, 13.082], [0.034, 3.964, 6.7], [2.602, 0.151, 11.075], [2.172, 8.072, 11.373], [3.249, 5.728, 5.946], [6.077, 6.374, 8.554], [7.47, 6.648, 5.726], [9.94, 6.17, 10.076], [9.247, 10.445, 10.3], [3.808, 7.034, 6.71], [5.037, 5.075, 10.939], [9.053, 4.906, 12.281], [5.039, 7.69, 5.881], [7.653, 2.027, 11.598], [1.091, 5.691, 11.985], [7.852, 9.577, 10.214], [6.422, 1.059, 11.074], [7.264, 6.533, 14.698], [6.71, 7.757, 7.987], [0.316, 5.029, 7.891], [6.438, 10.39, 9.948], [1.463, 9.538, 11.573], [4.504, 6.445, 8.084], [2.979, 3.756, 7.787], [7.68, 3.449, 10.88], [0.126, 9.673, 10.626], [5.886, 4.591, 12.18], [4.164, 3.02, 8.611], [9.27, 7.827, 14.05], [1.366, 10.105, 15.705], [4.05, 3.232, 5.463], [2.019, 6.086, 9.592], [5.555, 2.891, 6.048], [0.604, 9.352, 14.55], [9.461, 0.794, 8.894], [3.743, 1.508, 9.019], [9.966, 0.881, 7.364], [4.9, 9.783, 9.988], [0.534, 10.145, 7.052], [2.902, 4.169, 6.196], [2.411, 9.718, 8.791], [5.99, 6.129, 10.123], [6.595, 4.036, 5.536], [3.741, 5.907, 11.532], [0.008, 2.388, 7.088], [0.542, 7.726, 14.494], [9.682, 7.494, 12.408], [5.96, 6.769, 15.561], [8.832, 6.745, 15.276], [0.559, 6.25, 8.902], [9.084, 4.483, 6.134], [2.272, 6.46, 11.168], [1.488, 8.949, 7.706], [4.454, 3.888, 9.956], [8.576, 0.774, 6.554], [6.12, 1.372, 5.873], [6.996, 5.216, 7.835], [7.029, 0.372, 6.809], [9.974, 6.091, 11.736], [2.605, 8.134, 6.82], [6.599, 0.377, 8.433], [6.583, 7.89, 6.362], [0.243, 2.541, 19.776], [1.542, 9.494, 21.777], [5.1, 6.018, 25.438], [0.181, 0.77, 23.632], [2.926, 4.225, 21.234], [1.292, 9.517, 23.914], [-0.972, 0.581, 19.684], [7.958, 4.268, 23.434], [4.293, 0.577, 19.668], [0.23, 6.031, 20.259], [-1.184, 2.512, 21.312], [8.18, 4.24, 21.298], [2.658, 2.52, 25.402], [0.217, 9.51, 20.25], [-1.294, 0.766, 25.019], [2.711, 0.77, 23.438], [7.907, 2.519, 25.394], [1.295, 2.519, 23.923], [6.542, 6.017, 23.91], [7.905, 6.022, 25.39], [5.102, 9.513, 25.439], [1.59, 2.524, 21.703], [-0.151, 2.518, 25.446], [3.957, 0.764, 25.023], [2.709, 4.267, 23.439], [-1.192, 9.5, 21.657], [1.54, 0.7, 19.785], [5.428, 4.265, 23.631], [2.919, 7.766, 21.313], [3.955, 7.765, 25.017], [5.73, 2.473, 17.877], [3.956, 4.266, 25.024], [6.544, 2.517, 23.916], [4.054, 6.028, 21.611], [1.545, 6.046, 21.78], [0.178, 4.268, 23.633], [1.546, 7.77, 19.78], [4.052, 9.491, 21.645], [7.956, 7.766, 23.427], [5.428, 0.766, 23.629], [4.312, 4.446, 19.608], [1.541, 4.351, 19.768], [5.596, 2.52, 19.806], [-1.297, 4.267, 25.022], [5.48, 9.495, 20.258], [1.292, 6.019, 23.916], [-0.152, 6.02, 25.44], [7.96, 0.771, 23.432], [7.316, 4.995, 14.078], [2.706, 7.765, 23.432], [5.101, 2.514, 25.443], [2.92, 0.809, 21.271], [6.832, 2.521, 21.692], [-0.952, 4.439, 19.72], [8.184, 0.79, 21.289], [6.795, 0.653, 19.826], [6.789, 6.04, 21.784], [4.067, 2.522, 21.266], [0.09, 2.528, 17.842], [-1.297, 7.767, 25.014], [6.795, 9.488, 21.795], [0.175, 7.768, 23.622], [2.658, 9.515, 25.389], [6.542, 9.516, 23.908], [5.49, 6.038, 20.231], [-1.194, 6.038, 21.654], [5.426, 7.767, 23.621], [-0.15, 9.514, 25.439], [8.165, 7.768, 21.308], [7.907, 9.518, 25.384], [2.657, 6.02, 25.394], [6.811, 4.373, 19.804], [10.44, 2.238, 15.128], [-0.919, 7.77, 19.756], [4.525, 4.49, 16.547], [2.892, 1.328, 17.366], [6.772, 7.776, 19.809], [2.604, 7.766, 17.222], [8.23, 4.404, 17.295], [4.827, 8.701, 13.632], [7.544, 7.754, 13.601], [7.954, 10.77, 17.27], [0.772, 2.955, 10.593], [4.297, 7.771, 19.7]]}, "run_times": ["melt and quench of 2 cells with the learned potential PET-MAD, 64 runs (156 atoms): 2,062 to 5,764 s each on 4 vCPUs (AMD EPYC, Intel Xeon).", "r²SCAN relaxation, 125 runs (156 atoms): 145 to 1,074 s each on 16 vCPUs (AMD EPYC, Intel Xeon).", "HSE06 single point, 4 runs (156 atoms): 440 to 993 s each on 16 vCPUs (AMD EPYC, Intel Xeon)."]}